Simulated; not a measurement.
{"formula": "BaCoF4", "space_group": "Cc", "property": "band gap and magnetic moments under pressure", "method": {"name": "r²SCAN+U (U = 2.3 eV on Co), from cells of slightly less and more volume with the shape and atoms relaxed, at 0 K", "program": "dft", "known_error": "In our tests of r²SCAN on nine mostly stiff crystals without moments, the gap's dE/d ln V was on average 1.0 eV from the measured one and its dE/dP 7 meV per GPa, though a soft crystal's error per GPa can be many times that, and those tests say nothing of a magnet's slopes."}, "notes": ["The remaining notes are on the crystal's structure and ground state.", "In our tests on five chlorides and bromides, the gap in r²SCAN with a U was up to 1.5 eV too narrow. We have tested no fluoride, whose gap may be several eV too narrow.", "r²SCAN+U can choose the wrong magnetic order, or give one to a crystal that really has none.", "With a U, an order of the d orbitals can distort a crystal far more than it really does."], "caution": "Some of these results are doubtful; see the notes after them.", "values": {"gap_slope_with_pressure_meV_per_GPa": -17.3, "gap_slope_with_log_volume_eV": 0.98, "least_direct_gap_slope_with_log_volume_eV": 0.99, "log_moment_slope_with_log_volume": 0.02, "hydrostatic_bulk_modulus_GPa": 56.9}, "structure": {"cell": {"a": 4.2, "b": 14.545, "c": 5.871, "beta": 90.08}, "sites": [["Ba", "4a", 0, 0.1463, 0], ["Co", "4a", 0.0032, 0.412, 0.9578], ["F", "4a", 0.0001, 0.3335, 0.2349], ["F", "4a", 0.0028, 0.0781, 0.4493], ["F", "4a", 0.0071, 0.4714, 0.6397], ["F", "4a", 0.4976, 0.2004, 0.2588]], "relaxed_in": "r²SCAN+U (U = 2.3 eV on Co)", "starting_structure": "a measured one from the Crystallography Open Database"}, "ground_state": {"method": "r²SCAN+U", "program": "dft", "energy_above_hull_meV_per_atom": 2, "band_gap_eV": 3.96, "magnetic_order": "antiferromagnetic"}, "notes_on_the_results": {"notes": ["With 2% less and more volume (steps of 0.02 in ln V), and the shape and atoms relaxed, in the same magnetic order, the pressure changes by +1.16 and −1.12 GPa, which is a bulk modulus of 56.9 GPa. Each 1% of volume changes a by 0.06%, b by 0.55% and c by 0.39%, and the angles too.", "The r²SCAN+U gap changes by −20 meV when squeezed and by +20 meV when stretched, so dE/d ln V is 0.98 eV and dE/dP is −17.3 meV per GPa.", "The gap stays direct, so the least direct gap has nearly the same slope.", "The integral of the spin density's size, which is 0.49 μB per atom, changes by −0.04% when squeezed and by +0.04% when stretched, so d ln m/d ln V is 0.02.", "A slope of under 1 eV in the volume is within the method's error, so even its sign is unsure.", "The remaining notes are on the crystal's structure and ground state.", "The crystal's structure is within 0.1 Å of space group Cmc2_1.", "The crystal's relaxation began in space group Cmc2_1 with 12 atoms in the primitive cell, and didn't keep that symmetry."]}, "run_times": {"this_property": ["r²SCAN+U relaxation in a fixed cell, 11 runs (24 atoms, 120 k-points, spin-polarised): from 81 s (1 step) to 3.8 min (5 steps) on 16 vCPUs, summing to 27 min.", "r²SCAN+U single point with band energies, 3 runs (24 atoms, 120 k-points, spin-polarised): from 83 s to 91 s (both of those: bands at 77 k-points) on 16 vCPUs (AMD EPYC), summing to 4.3 min.", "Together these used 8.4 vCPU-hours."]}}